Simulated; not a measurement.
{"formula": "Ca2RhH5", "space_group": "I4mm", "property": "spin–orbit splittings at the band edges", "method": {"name": "r²SCAN with spin–orbit coupling", "program": "dft", "known_error": "In our tests on 11 semiconductors with no atom heavier than tellurium, r²SCAN's split-off energies were typically 5% under the measured ones (in Carrier and Wei, arXiv:cond-mat/0403409), while its gaps are usually too narrow, and its spin splittings have had only one test against measurement (Sakano et al., arXiv:1205.3005)."}, "notes": ["The bands, and so the gap, were made self-consistent with spin–orbit coupling, with no atom moved.", "Coordinates of k are in the reciprocal axes of the conventional cell."], "structure": {"cell": {"a": 5.036, "c": 7.345}, "sites": [["Ca", "4b", 0, 0.5, 0], ["Rh", "2a", 0, 0, 0.2426], ["H", "2a", 0, 0, 0.0021], ["H", "8c", 0.2332, 0.2332, 0.257]], "relaxed_in": "r²SCAN", "starting_structure": "a calculated one, made by putting other elements into a structure from the Materials Project or the Crystallography Open Database and relaxing it with the learned potential PET-OMat"}, "values": {"r²SCAN_gap_without_the_coupling_eV": 0.88, "r²SCAN_gap_with_the_coupling_eV": 0.88, "valence_top_at": "near k = (0.43, 0.43, 0)", "conduction_bottom_at": "zone-boundary point k = (0.5, 0.5, 0)", "valence_spin_splitting_meV": 7, "valence_spin_splitting_coefficient_α_eV_Å": 0.16, "conduction_spin_splitting_meV": 0, "conduction_spin_splitting_coefficient_α_eV_Å": "under 0.05"}, "ground_state": {"method": "r²SCAN", "program": "dft", "energy_above_hull_meV_per_atom": 0, "magnetic_order": "none"}, "notes_on_the_results": {"notes": ["Without the coupling, neither edge is a threefold level that lies clear of the other bands, so no split-off energy is given.", "Spins at the valence edge: the band's two branches lie 7.4 meV apart. The edge lies 0.122 Å⁻¹ from the zone-boundary point k = (0.5, 0.5, 0), where time reversal makes them meet, and 2.4 meV higher than the band there. Near that point they part by 2αk, with a linear coefficient α of 0.16 eV Å along [1 −1 0] and next to nothing across it. The edge was found in a direction in which α is under 0.05 eV Å. The spins keep mostly to one axis, along [1 1 0]. Their component along it makes up 96% of their squared length, with each direction of k weighted by its splitting squared. The points that are equivalent to it, or nearly, have other axes, and over them all the share is 50%. Rashba's pattern makes up 30% of the spins' squared length, with the same weights.", "Spins at the conduction edge: the band's two branches lie within 1 meV of each other. Near the zone-boundary point k = (0.5, 0.5, 0) they have no splitting that is linear in k, or one with a coefficient under 0.05 eV Å. The fit gives about 0.044, which is too small to be resolved here.", "The remaining notes are on the crystal's structure and ground state.", "At its size, the gap in r²SCAN is typically 20 to 40% too narrow, by our tests, and can be under half the real one."]}, "run_times": {"this_property": ["r²SCAN+SOC single point with band energies (8 atoms, 200 k-points, with a search for the band edges over many further k-points): 13 s on 16 vCPUs (AMD EPYC)."]}}